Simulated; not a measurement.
{"formula": "Gd6CoTe2", "space_group": "P-62m", "property": "electric field gradients and quadrupole couplings", "method": {"name": "r²SCAN+rVV10", "program": "dft", "known_error": "In our tests on 74 crystals, none a known magnet or with a U, 83 quadrupole couplings lay typically 10% from the measured ones, but small ones can be far off, and in four salts with nearly degenerate d orbitals Fe's Mössbauer splittings were mostly 1.6 to 3 times too large."}, "notes": ["The gradients are for atoms at rest. Vzz is the tensor's principal value of largest size. A coupling is the size of eQVzz/h, for the isotope's tabulated quadrupole moment Q (Stone, IAEA, INDC(NDS)-0833, 2021). A site's number counts its element's sites in the structure's order.", "Spin–orbit coupling is left out, which can move the gradients at and beside Gd and Te. In our tests it moved some heavy elements' by next to nothing, and Bi's in Bi₂Se₃ by over half.", "The gradient at Gd1 and Gd2 is less sure than the known error says: in our tests on three metals, Gd's was 0.4 to 1.6 times the measured one.", "The gradients are those of the magnetic state, whose order, uneven filling of the orbitals or slight distortion can give a site a gradient or an asymmetry that the structure's symmetry forbids. Where it makes a site's atoms differ, the largest is given. An NQR line leaves out the hyperfine field of that order, which would split it.", "The remaining notes are on the crystal's structure and ground state.", "r²SCAN+rVV10 can give a metal moments that are too large, or that the real one lacks, and can choose the wrong order."], "caution": "Some of these results are doubtful; see the notes after them.", "structure": {"cell": {"a": 8.419, "c": 3.951}, "sites": [["Gd", "3f", 0.4073, 0, 0], ["Gd", "3g", 0.7616, 0, 0.5], ["Co", "1a", 0, 0, 0], ["Te", "2d", "1/3", "2/3", 0.5]], "relaxed_in": "r²SCAN+rVV10", "starting_structure": "a calculated one from the Open Quantum Materials Database"}, "values": {"sites": {"Gd1": {"Vzz_1e21_V_per_m2": -5.48, "asymmetry": 0.64, "isotope": "155Gd", "quadrupole_coupling_size_MHz": 168, "highest_NQR_line_MHz": 89.8}, "Gd2": {"Vzz_1e21_V_per_m2": -9.14, "asymmetry": 0.4, "isotope": "155Gd", "quadrupole_coupling_size_MHz": 281, "highest_NQR_line_MHz": 144}, "Co": {"Vzz_1e21_V_per_m2": 10.7, "asymmetry": 0.0, "Vzz_axis": "along c", "isotope": "59Co", "quadrupole_coupling_size_MHz": 109, "highest_NQR_line_MHz": 23.4}, "Te": {"Vzz_1e21_V_per_m2": -9.47, "asymmetry": 0.0}}}, "ground_state": {"method": "r²SCAN+rVV10", "program": "dft", "energy_above_hull_meV_per_atom": 19, "magnetic_order": "ferrimagnetic"}, "notes_on_the_results": {"notes": ["By Löwdin's projections, Co's d orbitals hold 7.79 electrons, and dxy + dx²−y² − (dxz + dyz)/2 − dz² is +0.24, with z along the axis of Vzz. These counts move charge from anions to cations, so they compare only between sites with like neighbours, and to about 0.03 electron. A positive imbalance makes Vzz more positive, but uneven p orbitals, which aren't counted, often outweigh it.", "At Gd1, Gd2 and Te, a coarser mesh of k-points may change the gradient by up to a quarter, or by 0.04 × 10²¹ V/m² where it is small."]}, "run_times": {"this_property": ["r²SCAN+rVV10 single point with electric field gradients, 2 runs (9 atoms, spin-polarised): 1.8 min (1,024 k-points) and 3.1 min (2,100 k-points) on 16 vCPUs (AMD EPYC).", "r²SCAN+rVV10 single point (9 atoms, 468 k-points, spin-polarised): 67 s on 16 vCPUs (AMD EPYC).", "Together these used 96 vCPU-minutes."]}}